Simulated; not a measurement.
{"film": "amorphous In–Ga–Zn oxide (In:Ga:Zn = 1:2:1)", "defect": "one added H", "method": "Plane-wave PAW DFT in VASP 6.6.1, with the potentials In_d, Ga_d_GW, Zn, O and H, at 450 eV, in a periodic amorphous cell of about 72 metal atoms, made self-consistent at the one k-point (¼, ¼, ¼). Each run begins with a rough one in PBEsol, which in a charged cell gives a BRMIX warning, as it starts from neutral atoms. Every run is a single point at a structure that r²SCAN relaxed in our DFT code, in a cell that a learned potential had quenched. A defect's structure is a minimum from a search about one site. It needn't be the lowest there, nor its charge the stable one. The cell has one defect for about 100 O, and a uniform background cancels any charge. Its O are matched to the perfect film's by the least movement, which also names any vacant site, and a distance from the defect is from the nearest of that site and its H. r²SCAN and LAK are meta-GGAs, and HSE06 is a screened hybrid. A quadrupole coupling, as NMR sees it, is C_Q = eQV_zz/h, where V_zz is the largest principal value in size of the electric field gradient at the nucleus, with the atoms at rest and no spin. η is that tensor's asymmetry, from 0 to 1, and near 1 the sign of C_Q means little. Q is 2.85783 for ²H, −25.58 for ¹⁷O, 772 for ¹¹⁵In, 107 for ⁷¹Ga and 122 for ⁶⁷Zn, in mb (Pyykkö, Mol. Phys. 116, 1328, 2018), the last good to 8%. The cores are frozen, so their polarisation is left out. The atoms described are any H, any hydroxyl's O, the nearest metal to any H on metal and, where electrons are trapped, the nearby metal or pair of metals whose spheres gain most s electrons in r²SCAN. Beside an H, those must also match the metals that hold the electrons in our DFT code. If that leaves no O or no metal, the most changed one is added, which is that within 4 Å whose 1s level the defect moves most, up or down. In, Ga and Zn count as bonded to O within 2.65, 2.35 and 2.5 Å, and to H within 2.45, 2.2 and 2.25, and H to O within 1.3.", "film's_making": "The film is modelled by 8 cubic, periodic and stoichiometric cells of 171 atoms, with no surface and no hydrogen of their own. A learned potential cooled each from a melt, at 10 K/ps from 1,900 to 700 K, at no pressure. r²SCAN relaxed the cells to zero pressure, though a cube keeps a shear stress of about 1 GPa, and aged them: it put a vacancy (neutral, and +2) or a proton at each O, or a hydride beside each metal atom, relaxed, undid that and relaxed again, and kept any form that was over 0.04 eV lower with no O–O or metal–metal bond. A wider search can still find lower ones. A sputtered or ALD film isn't made so, and its structure may differ.", "known_errors": "Against PySCF's r²SCAN with all electrons in 11 small molecules, the gradients at In, Ga and Zn were on average 10 to 12% too small with the usual potentials, and 2 to 4% with semicore ones, which free the next s and p shells. With either they were about 4% too small at O, and 3% too large at H. In four cells of amorphous InGaZnO₄, semicore potentials raised In's by 10%, Ga's by 9% and Zn's by 4%. No value here is corrected for that. In five defects' cells with the usual potentials, a cutoff of 600 eV or four k-points moved an element's in r²SCAN by under 1% on average. No larger cell was tried, and no second code has repeated a film.", "lab_check": "Against seven measured couplings of Zn, Ga and O in crystalline oxides and hydroxides, r²SCAN's median miss was 20%, which misses our bar of 15%, LAK's 20% and HSE06's 18%. r²SCAN's were 20 to 26% too small at three Ga, 43% at the one Zn, and up to 17% too large at three O. With semicore potentials, which we tried afterwards, its median miss was 18%. We found none at In or H, or in a film.", "series": "Quadrupole couplings: added H atoms in amorphous In–Ga–Zn oxide (In:Ga:Zn = 1:2:1)", "cell": {"name": "cell 2, site 98", "atoms_with_no_defect": "In18 Ga36 Zn18 O99", "side_Å": 12.88, "film's_density_g/cm³": 5.66}, "charge": "−1", "hydrogen_is": "a hydroxyl", "atoms_within_4_Å_of_the_defect_or_described_below,_by_their_numbers_in_this_cell,_xyz_in_Å": "H 171: 0.00 0.00 0.00; O 98: -0.28 -0.47 -0.83; O 87: 0.90 0.92 0.93; Ga 20: -2.00 -1.06 -1.11; Ga 40: 2.57 0.35 0.28; Ga 49: 0.41 2.58 0.11; In 15: 1.21 -1.87 -1.45; O 146: -1.14 -1.40 2.13; O 95: 2.35 0.03 -1.55; O 100: -1.39 2.61 -0.14; O 82: -3.04 0.45 -0.81; O 112: 0.87 -3.12 0.24; O 164: -1.98 -2.69 -0.28; Ga 41: -0.77 -3.06 1.22; O 141: 1.43 2.87 -1.38; Zn 55: -2.63 2.05 1.31; In 0: 0.86 1.76 3.01; Zn 67: -0.47 0.49 -3.54; Zn 69: -2.32 2.14 -1.77; O 145: -1.92 -1.03 -2.94; Zn 54: 1.62 1.61 -2.88; O 151: 3.35 -1.00 1.21; Ga 30: 0.12 -1.50 3.58; O 160: 1.29 3.42 1.54", "about_this_form": ["Its H is bonded as at charge +1, and metals nearby trap the two further electrons. Except in Ga-rich films with no In, such forms nearly always lie over their site's form at +1 in HSE06, even with the Fermi level at the conduction edge.", "The film doesn't go back once this defect is undone, so its changes include a lasting rearrangement."], "nuclei": [{"nucleus": "²H of atom 171", "is": "a hydroxyl's H", "neighbours_(and_how_many_O_each_metal_has)": "nearest O at 0.999 and 1.59 Å; its O has Ga at 1.85 Å (4 O), In at 2.13 Å (5 O)", "C_Q_MHz": {"r²SCAN": 0.19, "LAK": 0.187, "HSE06": 0.19}, "η": {"r²SCAN": 0.09, "LAK": 0.1, "HSE06": 0.09}}, {"nucleus": "¹⁷O of atom 98", "is": "a hydroxyl's O", "neighbours_(and_how_many_O_each_metal_has)": "Ga at 1.85 Å (4 O), In at 2.13 Å (5 O); H at 0.999 Å", "from_the_defect_Å": 1.0, "in_the_perfect_film": "Ga at 1.83 Å (4 O), In at 2.06 Å (5 O), Zn at 2.19 Å (5 O)", "moved_from_there_Å": 0.48, "in_the_perfect_film_in_r²SCAN": {"C_Q_MHz": 3.59, "η": 0.58}, "C_Q_MHz": {"r²SCAN": 5.17, "LAK": 5.07, "HSE06": 5.33}, "η": {"r²SCAN": 0.85, "LAK": 0.95, "HSE06": 0.81}}, {"nucleus": "⁶⁷Zn of atom 67", "is": "a metal with a share of the trapped electrons", "neighbours": "O at 1.98, 2.12 and 2.18 Å; nearest metal Zn at 2.47 Å", "from_the_defect_Å": 3.6, "in_the_perfect_film": "O at 1.96, 1.97, 2.11, 2.17 and 2.19 Å; nearest metal Zn at 2.86 Å", "moved_from_there_Å": 0.42, "s_electrons_gained_in_r²SCAN": 0.12, "in_the_perfect_film_in_r²SCAN": {"C_Q_MHz": -22.8, "η": 0.44}, "C_Q_MHz": {"r²SCAN": 27.5, "LAK": 28.3, "HSE06": 28.6}, "η": {"r²SCAN": 0.87, "LAK": 0.89, "HSE06": 0.92}}, {"nucleus": "⁶⁷Zn of atom 54", "is": "a metal with a share of the trapped electrons", "neighbours": "O at 1.97, 1.97 and 2.20 Å; nearest metal Zn at 2.47 Å", "from_the_defect_Å": 3.68, "in_the_perfect_film": "O at 1.91, 1.92, 1.94 and 2.20 Å; nearest metal Zn at 2.86 Å", "moved_from_there_Å": 0.59, "s_electrons_gained_in_r²SCAN": 0.06, "in_the_perfect_film_in_r²SCAN": {"C_Q_MHz": 28.5, "η": 0.58}, "C_Q_MHz": {"r²SCAN": 23.0, "LAK": 23.8, "HSE06": 24.4}, "η": {"r²SCAN": 0.47, "LAK": 0.52, "HSE06": 0.54}}], "other_atoms_within_4_Å": {"columns": "the atom (and its neighbours), its distance from the defect in Å, C_Q in MHz in the perfect film in r²SCAN, the same here in r²SCAN, LAK and HSE06, and η here in r²SCAN", "rows": ["O 87 (InGa2) 1.59 4.82 3.35 3.24 3.41 0.86", "Ga 20 (4 O) 2.53 -12.8 -16.1 -16.2 -16.8 0.44", "Ga 40 (4 O, was 5 O) 2.61 -29.6 11.1 11.1 11.5 0.54", "Ga 49 (4 O) 2.61 25.3 20.6 20.8 21.5 0.65", "In 15 (5 O) 2.66 -246 -142 -140 -149 0.98", "O 146 (Ga3) 2.80 4.27 4.27 3.97 4.44 0.65", "O 95 (InGa2Zn, was InZn3) 2.81 -2.97 -2.55 -2.47 -2.60 0.24", "O 100 (GaZn2) 2.96 5.16 4.97 4.67 5.09 0.57", "O 82 (Ga2Zn) 3.17 4.38 4.15 3.94 4.28 0.46", "O 112 (In2GaZn) 3.25 -1.93 -2.02 -1.92 -2.11 0.60", "O 164 (Ga2Zn) 3.35 -4.05 -3.67 -3.54 -3.78 0.24", "Ga 41 (5 O) 3.38 7.6 8.5 8.5 8.6 0.35", "O 141 (Ga2Zn) 3.49 5.30 5.06 4.69 5.27 0.24", "Zn 55 (4 O) 3.58 19.5 18.0 18.3 18.3 0.46", "In 0 (6 O) 3.59 190 180 178 190 0.74", "Zn 69 (4 O) 3.62 -18.3 -19.5 -19.8 -20.4 0.97", "O 145 (Ga2Zn2) 3.66 3.09 -2.58 -2.43 -2.72 0.48", "O 151 (InGaZn) 3.70 5.59 6.46 6.06 6.63 0.17", "Ga 30 (5 O) 3.88 -13.2 10.1 10.1 10.4 0.99", "O 160 (In2GaZn) 3.97 1.94 -2.48 -2.42 -2.51 0.11"]}, "run_times": ["r²SCAN ground state, with core levels and field gradients, in VASP, 2 runs (171 to 172 atoms): 745 to 883 s each on 16 vCPUs (AMD EPYC).", "LAK ground state, with core levels and field gradients, in VASP (172 atoms): 716 s on 16 vCPUs (Intel Xeon).", "HSE06 ground state, with core levels and field gradients, in VASP (172 atoms): 3,125 s on 16 vCPUs (Intel Xeon)."]}